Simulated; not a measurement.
{"formula": "Li2Fe2NpO6", "space_group": "C2/m", "property": "effective masses", "method": {"name": "r²SCAN+U without spin–orbit coupling or phonons, as the bare bands' conductivity masses, averaged over each edge's carriers at 300 K", "program": "The DFT code and BoltzTraP2 26.3.1"}, "notes": ["A carrier's mass is the harmonic mean over directions.", "The distance to the next band is the least at one k-point, among the states within 0.1 eV of the edge.", "The moments are held in their order, which a real crystal may have lost at 300 K. Another order, even of nearly the same energy, can halve or double a heavy mass.", "Values are capped at 50 mₑ. A heavier mass is only rough, and the interpolation's noise can make it far too light.", "These masses can depend strongly on the U, and with the same U two codes differed by a quarter in one of our tests. Real carriers in such a crystal may hop as small polarons, which are left out.", "In reality an actinide's 5f bands are much changed by spin–orbit coupling and by correlation, which are left out, so the figures for any edge that is made of them are only a rough guide.", "The remaining notes are on the crystal's structure and ground state.", "A partly filled 5f shell has several states in r²SCAN, and a calculation can end in one that is up to 0.1 eV per atom above the lowest, with another gap and another ranking of the magnetic orders.", "The ground state's moments on neptunium are the spins alone, without the orbital moments that spin–orbit coupling brings. The real moments on neptunium, and their order, may be quite different, or they may vanish.", "r²SCAN puts the filled 5f levels of neptunium too high and the empty ones too low, so the real gap may be much wider than r²SCAN's, as it was by 1.5 to 2 eV in our tests of three dioxides.", "With spin–orbit coupling a gap in r²SCAN+U is usually too narrow, so it needn't be nearer the real one than the gap without.", "r²SCAN+U can choose the wrong magnetic order, or give one to a crystal that really has none."], "caution": "Some of these results are doubtful; see the notes after them.", "values": {"electron_mass_mₑ": 12, "electron_masses_by_direction_mₑ": {"at 3° from the normal to the ab plane": 8.8, "along b": 13, "at 3° from a": 20}, "electron_density_of_states_mass_mₑ": 9.4, "effective_density_of_conduction_states_at_300_K_per_cm3": 7.2e+20, "distance_to_the_next_conduction_band_of_its_spin_eV": 0.0, "hole_mass_mₑ": 12, "hole_masses_by_direction_mₑ": {"along c": 4.6, "along b": "over 50", "normal to the bc plane": "over 50"}, "hole_density_of_states_mass_mₑ": 12, "effective_density_of_valence_states_at_300_K_per_cm3": 1e+21, "distance_to_the_next_valence_band_of_its_spin_eV": 0.0}, "structure": {"cell": {"a": 5.736, "b": 8.764, "c": 5.49, "beta": 116.36}, "sites": [["Li", "4g", 0, 0.3455, 0], ["Fe", "4h", 0, 0.1793, 0.5], ["Np", "2a", 0, 0, 0], ["O", "4i", 0.2216, 0, 0.7819], ["O", "8j", 0.2163, 0.1765, 0.2473]], "relaxed_in": "r²SCAN+U (U = 2.5 eV on Fe)", "starting_structure": "a calculated one from the Alexandria database"}, "ground_state": {"method": "r²SCAN+U", "program": "dft", "energy_above_hull_meV_per_atom": 133, "magnetic_order": "antiferromagnetic"}, "notes_on_the_results": {"notes": ["Holes: 4.64 mₑ along c, 56 along b and 99 normal to the bc plane, with a harmonic mean of 12.3. Their density-of-states mass, with all bands and valleys, is 11.8 mₑ. At the edge's own wavevector, the next band of its spin lies 0.17 eV lower. Among the states within 0.1 eV of the edge, that vertical distance falls to zero.", "The magnetic cell is twice as large as the crystal's primitive cell. That folds the bands, so the next band can be the same one, brought from another wavevector."], "on_the_method": {"known_error": "We have no test on magnets or on bands as narrow as its electrons' and holes', whose masses depend strongly on the functional and the U, and whose real carriers often hop as small polarons."}}, "run_times": {"this_property": ["r²SCAN+U single point with band energies, 4 runs (22 atoms, 168 k-points, spin-polarised): from 55 s (bands at 73 k-points) to 1.9 min (bands at 296 k-points) on 16 vCPUs (Intel Xeon), summing to 6.4 min.", "BoltzTraP2, band interpolation and Boltzmann transport (22 atoms, 18 bands, 333 irreducible k-points): 8 s on 4 vCPUs (AMD EPYC).", "Together these used 1.7 vCPU-hours."]}}